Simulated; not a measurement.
{"guest": "C", "face": "W(100)", "about": "C in place of W, from the face inwards. That bears on whether it gathers at the face of a growing film of W, or is buried in it.", "method": "Plane-wave PAW DFT in VASP 6.6.1, with its usual datasets at 450 eV. rev-vdW-DF2 made the structures, from the proposals of the learned potential PET-MAD. RPBE, BEEF-vdW and r²SCAN+rVV10 are single points on those, with all lengths scaled to each one's own lattice. The face is an ideal one, in a small cell with no other defect, and energies are electronic unless they say otherwise. The slab is W56, 9.4 Å thick with its lowest 16 atoms held, in a cell of 0.81 nm² by 23 Å. Its k-mesh is 3×3 for structures and 4×4 shifted for energies, which are extrapolated from a Gaussian smearing of 0.2 eV, and have a dipole correction. The slab's runs have no spin, and each state was tested for a magnet from one start in rev-vdW-DF2. Against rev-vdW-DF2's, lengths are +0.8% in RPBE, +0.5% in BEEF-vdW, -0.1% in r²SCAN+rVV10. The guest is counted from CH4 less 2 H2, in the gas, and the atom that it replaces from solid W.", "search": "One W atom was replaced in each of 4 of its planes. At each site, PET-MAD relaxed 32 starts up to 1.5 Å off the site, and DFT the lowest one or two that stayed within 2.4 Å of it and left the other atoms on theirs. Any structure in which whole planes of the film had slid was set aside, even if lower, since these values are for the unfaulted film. The guest may be lower between the atoms, on top of the face, or where a neighbour has filled the site, none of which is sought here, and nor is any barrier.", "known_errors": ["Our check against measurements, mostly quoted ones, had only lone atoms in pure metals, with no halogen and only two on a lattice site. It added the interstitials' zero-point energies. For the deepest H's energy against the enthalpy of solution in the bulk, in 14 cases (H), rev-vdW-DF2 was off by a mean 0.11 eV (24% of their mean size), and by 21% in the changes between them, which met our mark. The first figure is 42% in RPBE, 52% in BEEF-vdW and 23% in r²SCAN+rVV10. For the face's state against the deepest, beside the enthalpy of segregation, in 15 cases (C, S, Si and H), rev-vdW-DF2 was off by a mean 0.29 eV (23% of their mean size), and by 56% in the changes between them, which missed our mark. The first figure is 25% in RPBE, 25% in BEEF-vdW and 30% in r²SCAN+rVV10. Those on a lattice site were off by 0.70 eV (50%) and 0.75 eV (79%), against measurements that we had marked beforehand as weak.", "In random samples, the differences between a case's states and tops moved by a mean 0.01 eV (1% of their mean size) and at most 0.10 eV, in 174 cases, with two more k-points each way in rev-vdW-DF2. Lone atoms' formation energies then moved by a mean 0.01 eV (1% of their mean size) and at most 0.14 eV, in 171 cases. The Bader charges' grid wasn't tested.", "Our DFT code, a second code with its own datasets, differed on the energies between states and tops by a mean 0.02 eV (1% of their mean size) and at most 0.14 eV, in 122 cases, and in r²SCAN+rVV10 by a mean 0.02 eV (1% of their mean size) and at most 0.15 eV, in 122 cases. It didn't repeat the formation energies.", "On lattice sites, a larger slab moved those differences in rev-vdW-DF2 by a mean 0.11 eV (13% of their mean size) and at most 0.53 eV, in 18 cases, and the formation energies by a mean 0.09 eV (5% of their mean size) and at most 0.59 eV, in 20 cases.", "Between the atoms, a larger slab moved those differences in rev-vdW-DF2 by a mean 0.08 eV (4% of their mean size) and at most 0.37 eV, in 9 cases, and the formation energies by a mean 0.05 eV (4% of their mean size) and at most 0.20 eV, in 9 cases.", "With three times the starts, on the same potential, 1 of 119 states and 1 of 15 tops were new or over 0.05 eV lower."], "sites": [{"site_under_the_outermost_atoms_Å": 0.0, "the_guest_lies": "beside or over the vacancy, rather than in it", "formation_energy_eV": {"rev-vdW-DF2": 0.8, "RPBE": 1.19, "BEEF-vdW": 0.93, "r²SCAN+rVV10": 0.98, "range": "0.39 eV, 40% of their mean size", "signs": "agree"}, "energy_over_that_at_4.6_Å_eV": {"rev-vdW-DF2": -3.24, "RPBE": -3.2, "BEEF-vdW": -3.4, "r²SCAN+rVV10": -3.64, "range": "0.44 eV, 13% of their mean size", "signs": "agree"}, "in_rev-vdW-DF2": {"move_off_the_site_Å": 1.05, "height_over_the_clean_face's_outermost_atoms_Å": -1.02, "nearest_neighbours_Å": {"W": [2.18, 2.18, 2.19, 2.19, 2.19]}, "bader_charge_e": -1.38, "largest_move_of_a_film_atom_Å": 0.48, "it_and_its_neighbours_Å": "C 0.00 0.00 -1.02; W 2.14 -0.01 -1.41; W -0.01 2.14 -1.41; W -2.16 -0.01 -1.37; W -0.01 -2.16 -1.37; W -0.01 -0.01 -3.22"}}, {"site_under_the_outermost_atoms_Å": 1.5, "the_guest_lies": "beside or over the vacancy, rather than in it", "formation_energy_eV": {"rev-vdW-DF2": 1.64, "RPBE": 1.92, "BEEF-vdW": 1.85, "r²SCAN+rVV10": 2.0, "range": "0.36 eV, 19% of their mean size", "signs": "agree"}, "energy_over_that_at_4.6_Å_eV": {"rev-vdW-DF2": -2.39, "RPBE": -2.46, "BEEF-vdW": -2.49, "r²SCAN+rVV10": -2.62, "range": "0.23 eV, 9% of their mean size", "signs": "agree"}, "in_rev-vdW-DF2": {"move_off_the_site_Å": 1.77, "height_over_the_clean_face's_outermost_atoms_Å": 0.29, "nearest_neighbours_Å": {"W": [2.07, 2.07, 2.07, 2.07]}, "bader_charge_e": -1.35, "largest_move_of_a_film_atom_Å": 0.49, "it_and_its_neighbours_Å": "C 0.00 0.00 0.29; W 2.02 0.00 -0.15; W -2.02 0.00 -0.15; W 0.00 -2.02 -0.15; W 0.00 2.02 -0.15"}}, {"site_under_the_outermost_atoms_Å": 3.1, "the_guest_lies": "beside or over the vacancy, rather than in it", "formation_energy_eV": {"rev-vdW-DF2": 4.03, "RPBE": 4.4, "BEEF-vdW": 4.3, "r²SCAN+rVV10": 4.62, "range": "0.59 eV, 14% of their mean size", "signs": "agree"}, "energy_over_that_at_4.6_Å_eV": {"rev-vdW-DF2": -0.01, "RPBE": 0.01, "BEEF-vdW": -0.03, "r²SCAN+rVV10": 0.0, "range": "0.04 eV, of values near zero", "signs": "too near zero to tell"}, "in_rev-vdW-DF2": {"move_off_the_site_Å": 1.23, "height_over_the_clean_face's_outermost_atoms_Å": -4.31, "nearest_neighbours_Å": {"W": [2.13, 2.16, 2.16, 2.16, 2.16]}, "bader_charge_e": -1.3, "largest_move_of_a_film_atom_Å": 0.2, "it_and_its_neighbours_Å": "C 0.00 0.00 -4.31; W 0.01 0.00 -6.44; W 2.14 0.00 -4.58; W 0.00 -2.14 -4.59; W 0.00 2.14 -4.59; W -2.14 0.00 -4.60"}}, {"site_under_the_outermost_atoms_Å": 4.6, "the_guest_lies": "beside or over the vacancy, rather than in it", "formation_energy_eV": {"rev-vdW-DF2": 4.04, "RPBE": 4.39, "BEEF-vdW": 4.34, "r²SCAN+rVV10": 4.62, "range": "0.58 eV, 13% of their mean size", "signs": "agree"}, "in_rev-vdW-DF2": {"move_off_the_site_Å": 1.49, "height_over_the_clean_face's_outermost_atoms_Å": -3.15, "nearest_neighbours_Å": {"W": [2.11, 2.11, 2.11, 2.11, 2.16]}, "bader_charge_e": -1.38, "largest_move_of_a_film_atom_Å": 0.48, "it_and_its_neighbours_Å": "C 0.00 0.00 -3.15; W 2.11 0.00 -3.13; W 0.01 -2.11 -3.13; W 0.01 2.11 -3.13; W -2.11 0.00 -3.12; W 0.00 0.00 -0.99"}}], "doubts": ["Some of these results are doubtful; see the notes after them."], "notes_on_the_results": {"doubts": ["The state at 0.0 Å isn't the lowest that was found. A structure with the guest over 2.4 Å from the site lies 0.52 eV lower, in rev-vdW-DF2 on the structures' mesh, and such structures weren't sought for themselves.", "The state at 1.5 Å isn't the lowest that was found. A structure with one of the film's atoms moved by over 1.5 Å lies 1.28 eV lower, in rev-vdW-DF2 on the structures' mesh, and such structures weren't sought for themselves."]}, "run_times": ["rev-vdW-DF2 single points on a crystal at several volumes in VASP (1 atoms): 403 s on 16 vCPUs (AMD EPYC).", "RPBE single points on a crystal at several volumes in VASP (1 atoms): 21 s on 16 vCPUs (AMD EPYC).", "BEEF-vdW single points on a crystal at several volumes in VASP (1 atoms): 228 s on 16 vCPUs (Intel Xeon).", "r²SCAN+rVV10 single points on a crystal at several volumes in VASP (1 atoms): 94 s on 16 vCPUs (AMD EPYC).", "a search with the learned potential PET-MAD, 5 runs (56 atoms): 75 to 110 s each on 16 vCPUs (AMD EPYC).", "rev-vdW-DF2 relaxation of a slab in VASP, with the learned potential PET-MAD choosing the steps, 9 runs (56 atoms): 1,020 to 2,569 s each on 16 vCPUs (AMD EPYC).", "rev-vdW-DF2 single point on a slab in VASP, with Bader's charges by critic2, 5 runs (56 atoms): 551 to 1,102 s each on 16 vCPUs (AMD EPYC, Intel Xeon).", "RPBE, BEEF-vdW and r²SCAN+rVV10 single points on a slab in VASP, 5 runs (56 atoms): 2,548 to 5,699 s each on 16 vCPUs (AMD EPYC, Intel Xeon).", "rev-vdW-DF2 test for spin in VASP, 5 runs (56 atoms): 1,633 to 3,452 s each on 16 vCPUs (AMD EPYC, Intel Xeon).", "rev-vdW-DF2 relaxation of a molecule, and its single points in four functionals, in VASP, 2 runs (2 to 5 atoms): 132 to 153 s each on 16 vCPUs (AMD EPYC)."]}